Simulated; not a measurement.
{"formula": "Hf3GeO8", "space_group": "I-42m", "property": "electronic permittivity and Born charges", "method": {"name": "HSE06 perturbation theory, with the ions held, on the structure from r²SCAN", "program": "dft", "known_error": "In our tests of HSE06 on 19 crystals without moments, the electronic permittivity was typically 2% from the measured one, and at worst 35% too low."}, "notes": ["The indices and the reflectance, at normal incidence, hold well below the gap and above the vibrations, and the polarisability is by Clausius and Mossotti's relation. A single permittivity is a mean over directions, and the single index and the reflectance follow from the mean electronic permittivity. The principal indices are listed lowest first, and the birefringence is their spread.", "Tensors have x along a and y in the plane of a and b, and a Born tensor is that of the atom at its site's listed position, with a row for each direction of the field. An element's sites are numbered in the structure's order.", "The structure's stability wasn't tested in HSE06.", "The values leave out spin–orbit coupling.", "The remaining notes are on the crystal's structure and ground state.", "The gap in r²SCAN is typically 20 to 30% too narrow, by our tests."], "values": {"electronic_permittivity": 4.27, "refractive_index": 2.07, "principal_refractive_indices": [2.022, 2.089, 2.089], "birefringence": 0.067, "reflectance_below_the_gap": 0.121, "electronic_polarisability_Å3_per_formula_unit": 16.2, "electronic_permittivity_tensor": [[4.36, 0, 0], [0, 4.36, 0], [0, 0, 4.09]], "born_charges_e": [{"site": "Hf1", "mean": 5.15, "tensor": [[4.93, 0, 0], [0, 4.93, 0], [0, 0, 5.58]]}, {"site": "Hf2", "mean": 5.19, "tensor": [[5.54, 0.05, 0], [-0.05, 5.54, 0], [0, 0, 4.49]]}, {"site": "Ge", "mean": 3.78, "tensor": [[3.89, 0, 0], [0, 3.89, 0], [0, 0, 3.56]]}, {"site": "O1", "mean": -2.57, "tensor": [[-2.66, 0.78, -0.47], [0.78, -2.66, -0.47], [-0.41, -0.41, -2.38]]}, {"site": "O2", "mean": -2.26, "tensor": [[-2.32, -0.37, 0.04], [-0.37, -2.32, 0.04], [0.09, 0.09, -2.15]]}]}, "structure": {"cell": {"a": 4.984, "c": 10.441}, "sites": [["Hf", "2a", 0, 0, 0], ["Hf", "4d", 0, 0.5, 0.25], ["Ge", "2b", 0, 0, 0.5], ["O", "8i", 0.1966, 0.1966, 0.1599], ["O", "8i", 0.2148, 0.2148, 0.4113]], "relaxed_in": "r²SCAN", "starting_structure": "a calculated one from the Materials Project"}, "ground_state": {"method": "r²SCAN", "program": "dft", "energy_above_hull_meV_per_atom": 12, "magnetic_order": "none"}, "run_times": {"this_property": ["HSE06 single point (12 atoms, 16 k-points): 12 s on 16 vCPUs (Intel Xeon).", "HSE06 DFPT permittivity and Born charges with their ground state, 2 runs (12 atoms): 1.9 min (16 k-points) and 3.1 min (75 k-points) on 16 vCPUs (AMD EPYC).", "Together these used 84 vCPU-minutes."]}}